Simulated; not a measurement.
{"formula": "AgCrZrS4", "space_group": "Imma", "property": "magnetic ordering temperature, exchange couplings and magnons", "method": {"name": "r²SCAN fit to collinear orders' energies, with a classical Monte Carlo", "program": "The DFT code and UppASD 6.0.2", "known_error": "On insulators in our tests, it came within a quarter of the measured ordering temperature for 8 of 17, and was mostly too high."}, "notes": ["The couplings are from the energies of collinear orders, with the relaxed crystal held. 13 runs were made, in cells of up to 28 atoms. The k-meshes have 32 to 72 points.", "The magnons are from linear spin-wave theory without anisotropy.", "The Curie–Weiss temperature is much rougher than an ordering temperature, and can have the wrong sign where couplings compete.", "A coupling's neighbours are the number of such pairs that an atom of its first site has, on average.", "With the same couplings, quantum spins S would have mean-field and Curie–Weiss temperatures (S + 1)/S times as large as these classical ones.", "For Cr, Mn, Fe and Ni, r²SCAN's couplings are about 1.2 to 2.2 times too strong (judging by Alaei et al., arXiv:2504.15764). Classical spins order too low, which partly hides that in the temperature.", "The remaining notes are on the crystal's structure and ground state.", "r²SCAN can choose the wrong magnetic order, or give one to a crystal that really has none."], "caution": "Some of these results are doubtful; see the notes after them.", "structure": {"cell": {"a": 7.368, "b": 7.526, "c": 10.385}, "sites": [["Ag", "4e", 0, 0.25, 0.6387], ["Cr", "4c", 0.25, 0.25, 0.25], ["Zr", "4a", 0, 0, 0], ["S", "8h", 0, 0.0365, 0.2457], ["S", "8i", 0.2371, 0.25, 0.0137]], "relaxed_in": "r²SCAN", "starting_structure": "a calculated one from the Materials Project"}, "values": {"neel_temperature_K": 63, "mean_field_temperature_K": 108, "curie_weiss_temperature_K": 43, "model_keeps_the_order": true, "magnon_bandwidth_meV": 35, "fastest_magnon_speed_km_per_s": 4.8, "slowest_magnon_speed_km_per_s": 3.2, "mean_spins_with_what_they_induce_μB": {"Cr": 3.0}, "chief_couplings": [{"pair": "Cr–Cr", "distance_Å": 3.68, "neighbours": 2, "spins": "parallel", "J_meV": 11.2}, {"pair": "Cr–Cr", "distance_Å": 7.37, "neighbours": 2, "spins": "parallel", "J_meV": -1.4}, {"pair": "Cr–Cr", "distance_Å": 7.4, "neighbours": 4, "spins": "opposed", "J_meV": -1.4}, {"pair": "Cr–Cr", "distance_Å": 7.4, "neighbours": 4, "spins": "opposed", "J_meV": -0.7}]}, "ground_state": {"method": "r²SCAN", "program": "dft", "energy_above_hull_meV_per_atom": 6, "magnetic_order": "antiferromagnetic"}, "notes_on_the_results": {"notes": ["They are fitted to E = −Σ J e·e over pairs of unit vectors, so a positive J favours parallel spins. There are 5 couplings, out to 7.4 Å, which take in those of longer bonds. Of the couplings, 1 is too small to tell from none, and taken as none. The fit misses the energies by 0.46 meV per spin, where those energies span 31 meV per spin. So large a misfit could hide weak couplings that matter, so the results are rough.", "All of one atom's couplings add up to: Cr +27.9 meV. In such a sum each counts as positive where it favours this order. In the model, parallel spins lie 8.4 meV per spin above this order, with the structure held.", "In the model this order is stable against every small turn, so no spiral, canting or other order lies lower.", "The remaining notes are on the crystal's structure and ground state.", "The crystal's relaxation began in space group Ima2 with 14 atoms in the primitive cell, and ended within 0.03 Å of the higher symmetry of space group Imma.", "Learned potentials relaxed some other structures of this formula and put them higher, and DFT didn't calculate them, so one may still be lower.", "Without a U, the gap in r²SCAN of a compound with moments on an open d shell can be several times too narrow."]}, "run_times": {"this_property": ["r²SCAN single point, 12 runs (spin-polarised): from 7 s (14 atoms, 72 k-points) to 26 s (28 atoms, 32 k-points) on 16 vCPUs (AMD EPYC), summing to 3.9 min.", "r²SCAN single point (14 atoms, 72 k-points, spin-polarised): 36 s on 4 vCPUs (AMD EPYC).", "UppASD, classical Heisenberg Monte Carlo temperature scan with the model's ground state and spin waves (4 spins and 24 couplings per cell, supercells of some thousands of spins): 23 s on 16 vCPUs (AMD EPYC).", "Together these used 70 vCPU-minutes."]}}